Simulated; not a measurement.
{"material": "amorphous SiO₂/largely crystalline HfO₂ with an oxide layer of 75% Ca and 25% Li", "family": "dipole layers between amorphous silica and largely crystalline hafnia", "design": {"dopant": "Ca", "codopant": "Li", "share": 25}, "added_cations_1e14_per_cm2": {"Ca": 5.44, "Li": 1.81}, "method": "Learned potentials made this structure. NEP89 quenched the two films, and PET-MAD relaxed them, and then, with every mass set to 25 u, melted the middle of the stack at 5000 K, held it at 3200 K for 4.5 ps, cooled it to 1400 K in 9 ps and then to 100 K, and relaxed it. r²SCAN at 500 eV (PAW, Γ point, dipole correction) then relaxed it for up to 12 steps, towards 0.12 eV/Å. Atoms tagged 0 stayed where the potentials put them, and those tagged 2 moved as one body. The undoped stacks' and crystalline oxides' values were calculated beforehand in the DFT code, with the same PAW files. A threshold shift is the vacuum step of a blank, which is the same stack with a layer of HfO₂, less this stack's.", "check_against_measurements": "This method missed its check: for six elements, differences between mean shifts were 0.32 V off, where 0.25 was allowed and predicting no change gives 0.44. That supports a large change's direction, and not its size. The other quantities are unchecked. No measured shift was compared for Ca. No measured shift was compared for Li.", "limits": "There is no silicon channel, gate metal or fixed charge, and the layer was put at the interface by hand. The potentials have no explicit long-range electrostatics. PET-MAD's energies favour large dipoles more than r²SCAN's do, so it probably exaggerates differences between layers. The slab's free faces can set its gap. The melt's height is fixed by an assumed volume for each oxide, which the added thickness mostly repeats.", "note": "This is one small glass. Its step scatters from glass to glass by 0.6 to 1.2 V, depending on the layer, so only the mean of many is a prediction. A state's shares are as the DFT code divides it among the atoms, and another division would give other shares.", "zero_of_the_shifts": "The blank only adds HfO₂ to HfO₂, which should shift nothing, yet its vacuum step lies 0.26 ± 0.05 V from that of the stack with no layer, for an unknown cause. So the zero of these shifts is unsure by about that much, and those from the blank were mostly more negative than the measured ones.", "threshold_shift_of_all_cells_V": {"mean": -0.834, "standard_error": 0.082, "cells": 124, "mean_from_the_stack_with_no_layer": -0.563}, "r2SCAN": {"vacuum_step_hafnia_less_silica_eV": -2.214, "slab_gap_eV": 3.411, "highest_filled_state_shares": {"O": 0.94, "Si": 0.05, "Hf": 0.0, "Li": 0.0, "Ca": 0.02}, "lowest_empty_state_shares": {"O": 0.39, "Si": 0.0, "Hf": 0.61, "Li": 0.0, "Ca": 0.0}, "threshold_shift_V": 0.985, "largest_force_left_eV_per_angstrom": 0.107, "dopants": {"Ca": {"effective_coordination_number": 5.07, "oxygen_bond_angstrom": 2.376, "share_of_its_oxygens_on_Si": 0.54, "share_of_its_oxygens_on_Hf": 0.54}, "Li": {"effective_coordination_number": 3.15, "oxygen_bond_angstrom": 1.905, "share_of_its_oxygens_on_Si": 0.88, "share_of_its_oxygens_on_Hf": 0.12}}, "Si_O_Si_bridges": 43, "oxygens_on_one_Si": 10, "O_O_bonds": 0}, "structure_from_the_learned_potentials": {"cell_angstrom": [10.5, 10.5, 28.0], "elements": "O Si O O Si Si O O O O O Si O Si O Si O O Si O O O O Si Si O Si O Si O Si O O O Si Si O O Si O O O Si O Si O Si Si Si O O O Si Si O O O Si O O O O O O O Si O O O O O O O O O Hf Hf O O O O O O O O Hf O O O O O O O Hf O O O O O O Hf Hf O O O O Hf O Hf Hf O O O Hf Hf O O O O Hf O O O Hf O Hf O O O Hf Hf Hf O Hf O Hf O Hf Hf Hf Hf O O Hf Li Ca Ca Ca O Li Ca O O O O Ca O O Ca", "tags": "100000110010011000101101101111001010101110010001001100001110001000001010212211122222122112221212211112211111122111121221112122222222221111221111111111111111111", "positions_angstrom": [[8.392, 9.19, 9.659], [5.124, 1.172, 6.248], [5.323, 3.706, 8.586], [8.865, 1.651, 5.951], [7.66, 2.62, 6.47], [10.136, 1.412, 6.921], [6.175, 6.969, 13.235], [3.436, 0.576, 10.432], [8.237, 4.099, 6.218], [4.528, 6.225, 8.592], [10.279, 9.507, 11.942], [8.641, 9.618, 8.078], [7.549, 8.554, 5.227], [5.874, 0.802, 14.098], [3.648, 2.71, 11.787], [0.167, 6.698, 8.612], [8.772, 8.165, 7.376], [3.753, 8.69, 9.053], [2.81, 9.926, 9.404], [9.89, 0.076, 7.8], [1.595, 2.553, 9.898], [5.47, 9.626, 13.941], [0.75, 8.021, 7.816], [0.71, 8.336, 11.15], [10.413, 0.649, 11.879], [2.434, 0.303, 8.112], [7.428, 8.267, 10.602], [7.667, 6.712, 11.091], [4.069, 4.367, 11.609], [3.464, 4.599, 10.121], [5.025, 7.752, 8.637], [9.002, 6.321, 5.408], [6.277, 1.888, 10.272], [10.246, 2.674, 7.95], [2.498, 1.807, 11.005], [6.013, 2.256, 8.783], [1.543, 9.35, 10.179], [3.163, 4.462, 7.189], [10.434, 2.65, 9.634], [5.607, 6.542, 17.127], [7.206, 9.074, 12.018], [3.552, 1.296, 5.868], [1.809, 5.321, 6.887], [6.976, 0.913, 15.311], [9.44, 5.14, 6.436], [1.423, 5.681, 8.44], [2.34, 0.419, 6.502], [6.882, 5.794, 12.215], [8.935, 7.883, 5.768], [7.305, 10.165, 7.354], [4.396, 1.353, 14.545], [7.91, 4.934, 13.096], [4.047, 4.688, 8.581], [1.264, 8.144, 6.267], [5.156, 1.198, 7.886], [0.493, 4.634, 6.166], [6.054, 8.125, 9.79], [6.646, 8.544, 13.456], [9.611, 3.734, 10.411], [9.471, 5.82, 7.914], [0.996, 1.225, 6.096], [10.416, 8.448, 5.363], [1.484, 7.541, 12.258], [2.024, 6.709, 6.02], [6.22, 2.295, 5.758], [6.49, 9.203, 6.305], [7.465, 2.416, 8.074], [5.609, 8.139, 7.161], [10.428, 7.284, 10.114], [2.268, 9.375, 5.98], [9.94, 1.214, 10.413], [5.518, 10.246, 5.571], [4.349, 4.959, 22.723], [2.391, 10.267, 17.318], [6.833, 10.208, 20.956], [8.308, 3.208, 22.343], [1.53, 8.311, 17.195], [5.364, 8.554, 19.076], [1.802, 1.25, 15.363], [1.583, 3.205, 20.957], [4.351, 8.457, 22.72], [6.83, 3.209, 20.96], [9.556, 3.216, 20.755], [4.351, 1.458, 22.72], [10.373, 9.963, 16.849], [5.718, 4.959, 21.25], [4.308, 10.21, 20.763], [5.448, 4.902, 19.154], [5.682, 4.815, 11.623], [1.583, 6.705, 20.959], [1.909, 1.453, 22.77], [9.603, 1.46, 22.709], [7.774, 2.871, 17.625], [0.47, 4.955, 21.242], [9.52, 1.27, 13.079], [7.163, 8.459, 22.771], [1.908, 4.952, 22.772], [10.399, 1.44, 18.947], [7.672, 0.136, 17.867], [5.386, 1.428, 19.053], [1.382, 1.624, 17.357], [0.473, 8.454, 21.24], [4.305, 6.71, 20.765], [8.214, 5.119, 18.759], [8.31, 8.193, 18.316], [2.943, 4.997, 18.758], [9.396, 3.359, 18.656], [2.798, 1.567, 18.891], [9.49, 6.693, 18.673], [0.473, 1.454, 21.239], [7.164, 1.457, 22.77], [2.754, 6.633, 16.883], [0.018, 3.244, 16.989], [9.37, 9.963, 18.573], [6.381, 1.472, 17.215], [1.909, 8.456, 22.771], [6.401, 1.454, 12.793], [6.832, 6.708, 20.961], [1.586, 10.205, 20.954], [3.989, 3.27, 18.643], [2.276, 8.689, 15.252], [5.312, 3.293, 17.033], [9.602, 4.96, 22.716], [1.514, 5.002, 17.131], [9.603, 8.456, 22.711], [8.309, 6.706, 22.344], [4.303, 3.213, 20.765], [9.556, 6.709, 20.755], [7.161, 4.958, 22.773], [3.054, 3.204, 22.349], [8.31, 10.206, 22.341], [5.72, 1.457, 21.249], [9.559, 10.208, 20.755], [3.056, 10.204, 22.346], [0.274, 8.427, 19.092], [6.704, 4.829, 17.394], [4.87, 10.36, 16.871], [4.173, 6.685, 18.566], [3.055, 6.704, 22.349], [5.721, 8.458, 21.248], [3.955, 10.163, 18.739], [0.277, 4.913, 19.031], [2.905, 8.351, 18.719], [3.244, 10.396, 15.451], [5.158, 1.209, 11.425], [2.314, 6.633, 13.976], [2.806, 3.142, 14.357], [6.571, 8.62, 17.035], [0.179, 6.713, 17.046], [7.526, 6.426, 14.671], [7.956, 2.641, 11.574], [7.968, 5.27, 15.974], [2.624, 3.218, 16.98], [1.262, 4.826, 15.105], [3.404, 4.937, 12.947], [9.477, 4.233, 14.771], [1.487, 1.188, 12.136], [7.705, 8.489, 14.681], [9.158, 10.308, 14.776]]}, "structure_after_r2SCAN": {"cell_angstrom": [10.5, 10.5, 28.0], "elements": "O Si O O Si Si O O O O O Si O Si O Si O O Si O O O O Si Si O Si O Si O Si O O O Si Si O O Si O O O Si O Si O Si Si Si O O O Si Si O O O Si O O O O O O O Si O O O O O O O O O Hf Hf O O O O O O O O Hf O O O O O O O Hf O O O O O O Hf Hf O O O O Hf O Hf Hf O O O Hf Hf O O O O Hf O O O Hf O Hf O O O Hf Hf Hf O Hf O Hf O Hf Hf Hf Hf O O Hf Li Ca Ca Ca O Li Ca O O O O Ca O O Ca", "tags": "100000110010011000101101101111001010101110010001001100001110001000001010212211122222122112221212211112211111122111121221112122222222221111221111111111111111111", "positions_angstrom": [[8.411, 9.152, 9.643], [5.124, 1.172, 6.248], [5.323, 3.706, 8.586], [8.865, 1.651, 5.951], [7.66, 2.62, 6.47], [10.136, 1.412, 6.921], [6.22, 6.624, 12.992], [3.425, 0.487, 10.422], [8.237, 4.099, 6.218], [4.528, 6.225, 8.592], [10.323, 9.525, 12.01], [8.641, 9.618, 8.078], [7.549, 8.554, 5.227], [5.836, 0.356, 13.836], [3.714, 2.599, 11.674], [0.167, 6.698, 8.612], [8.772, 8.165, 7.376], [3.753, 8.69, 9.053], [2.778, 9.888, 9.377], [9.89, 0.076, 7.8], [1.617, 2.497, 9.839], [5.441, 9.187, 13.693], [0.75, 8.021, 7.816], [0.699, 8.329, 11.129], [10.449, 0.675, 11.879], [2.434, 0.303, 8.112], [7.492, 8.113, 10.506], [7.684, 6.503, 10.816], [4.123, 4.237, 11.516], [3.417, 4.566, 10.093], [5.025, 7.752, 8.637], [9.002, 6.321, 5.408], [6.254, 1.853, 10.253], [10.246, 2.674, 7.95], [2.523, 1.752, 10.934], [6.013, 2.256, 8.783], [1.483, 9.359, 10.143], [3.163, 4.462, 7.189], [10.46, 2.626, 9.616], [5.506, 6.056, 16.754], [7.424, 8.769, 12.007], [3.552, 1.296, 5.868], [1.809, 5.321, 6.887], [6.924, 0.43, 15.057], [9.44, 5.14, 6.436], [1.423, 5.681, 8.44], [2.34, 0.419, 6.502], [6.952, 5.539, 11.935], [8.935, 7.883, 5.768], [7.305, 10.165, 7.354], [4.347, 0.907, 14.224], [7.97, 4.636, 12.778], [4.047, 4.688, 8.581], [1.264, 8.144, 6.267], [5.156, 1.198, 7.886], [0.493, 4.634, 6.166], [6.051, 8.128, 9.8], [6.677, 8.155, 13.316], [9.648, 3.694, 10.415], [9.471, 5.82, 7.914], [0.996, 1.225, 6.096], [10.416, 8.448, 5.363], [1.504, 7.492, 12.171], [2.024, 6.709, 6.02], [6.22, 2.295, 5.758], [6.49, 9.203, 6.305], [7.465, 2.416, 8.074], [5.609, 8.139, 7.161], [10.383, 7.295, 10.104], [2.268, 9.375, 5.98], [9.967, 1.179, 10.401], [5.518, 10.246, 5.571], [4.191, 4.469, 22.344], [2.279, 9.788, 16.966], [6.675, 9.718, 20.577], [8.15, 2.718, 21.963], [1.42, 7.842, 16.856], [5.228, 8.056, 18.708], [1.722, 0.785, 15.012], [1.425, 2.715, 20.578], [4.193, 7.967, 22.341], [6.672, 2.719, 20.581], [9.398, 2.727, 20.376], [4.193, 0.968, 22.341], [10.267, 9.608, 16.498], [5.56, 4.469, 20.871], [4.15, 9.72, 20.384], [5.311, 4.408, 18.773], [5.732, 4.585, 11.388], [1.425, 6.215, 20.58], [1.751, 0.963, 22.391], [9.445, 0.97, 22.33], [7.622, 2.386, 17.339], [0.312, 4.466, 20.863], [9.551, 1.32, 13.068], [7.005, 7.969, 22.392], [1.75, 4.463, 22.393], [10.274, 0.969, 18.603], [7.517, -0.333, 17.627], [5.225, 0.951, 18.704], [1.243, 1.122, 16.994], [0.315, 7.964, 20.86], [4.147, 6.22, 20.385], [8.079, 4.656, 18.385], [8.209, 7.726, 17.906], [2.808, 4.521, 18.393], [9.265, 2.887, 18.284], [2.652, 1.09, 18.524], [9.355, 6.218, 18.284], [0.315, 0.964, 20.86], [7.006, 0.967, 22.391], [2.637, 6.154, 16.51], [-0.117, 2.751, 16.617], [9.243, 9.502, 18.21], [6.26, 0.99, 16.907], [1.751, 7.966, 22.391], [6.464, 1.022, 12.587], [6.674, 6.218, 20.581], [1.428, 9.716, 20.575], [3.852, 2.792, 18.261], [2.174, 8.244, 14.951], [5.176, 2.797, 16.648], [9.444, 4.47, 22.337], [1.382, 4.529, 16.784], [9.445, 7.967, 22.332], [8.151, 6.216, 21.964], [4.145, 2.724, 20.386], [9.398, 6.219, 20.376], [7.003, 4.468, 22.394], [2.896, 2.714, 21.97], [8.152, 9.717, 21.961], [5.562, 0.968, 20.87], [9.401, 9.719, 20.376], [2.898, 9.714, 21.967], [0.143, 7.954, 18.715], [6.588, 4.333, 16.998], [4.754, 9.888, 16.525], [4.058, 6.197, 18.178], [2.897, 6.214, 21.97], [5.563, 7.969, 20.869], [3.82, 9.682, 18.37], [0.141, 4.442, 18.653], [2.778, 7.859, 18.365], [3.149, 9.938, 15.099], [5.154, 0.995, 11.281], [2.185, 6.249, 13.776], [2.793, 2.758, 14.129], [6.454, 8.162, 16.686], [0.061, 6.253, 16.665], [7.649, 5.964, 14.402], [7.948, 2.505, 11.486], [7.911, 4.66, 15.618], [2.49, 2.746, 16.62], [1.17, 4.351, 14.764], [3.532, 4.749, 12.901], [9.486, 3.596, 14.379], [1.514, 1.219, 12.112], [7.682, 8.065, 14.574], [9.138, 9.915, 14.407]]}, "run_times": ["melt and quench of 2 cells with the learned potential PET-MAD, 64 runs (159 atoms): 1,928 to 5,851 s each on 4 vCPUs (AMD EPYC, Intel Xeon).", "r²SCAN relaxation, 124 runs (159 atoms): 124 to 1,254 s each on 16 vCPUs (AMD EPYC, Intel Xeon).", "HSE06 single point, 4 runs (159 atoms): 362 to 1,818 s each on 16 vCPUs (AMD EPYC, Intel Xeon)."]}